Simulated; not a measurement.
{"formula": "La2Rh4SnSb3", "space_group": "P-4m2", "property": "orbital make-up of the electronic states", "method": {"name": "r²SCAN, with Löwdin's projections of the states", "program": "our DFT code", "known_error": "In our tests on 61 crystals, our DFT code and VASP agreed within 0.05 eV on a centre and 1 point on a share nine times in ten, but another choice of orbitals often changes a share by 10 to 60% of itself, and typically moves a centre by 0.1 eV, or by 0.3 for an early metal's d and 0.7 for a metal's p."}, "notes": ["Our DFT code projects the states on free atoms' orbitals, made orthogonal by Löwdin's method, and our own script averages over energy, so counts and shares are approximate.", "A shell's centre is the mean energy of the middle 80% of its filled states, over all its element's atoms, and its marks are the means around their 10% and 90% points. Its count includes its share of the bonds, so a formally empty shell has one too.", "Energies are from the Fermi level, and states are counted down to −12 eV, or −17 for La 5d, Sn 5s, Sn 5p, Sb 5s and Sb 5p. A shell may have gaps between its marks, so its centre is a mean and needn't be a level. Weight in a distant band can pull a mark far out, and the centre too.", "Densities of states are of both spins, and are converged to about 5%, except beside narrow peaks and in dips. Those at the Fermi level are averaged over about 0.1 eV, so beside a steep edge they take in its tail.", "The rest of the states lies in shells that aren't named, such as most elements' outer s, or in no orbital, as between the atoms. Most metals' empty p shells aren't projected on, so their neighbours' counts and shares take in part of that weight.", "The d shell of La is wide enough to take in part of the neighbours' states, so its weight in the filled states and at the Fermi level can be too high.", "The f shell of La is empty in the free atom, so its count is mixed in from other states, and its weight in the filled states and at the Fermi level depends much on the projection.", "These states are calculated without spin–orbit coupling, which would split Sb 5p and Sn 5p.", "The remaining notes are on the crystal's structure and ground state.", "The magnetic orders were compared without spin–orbit coupling, which is strong on Rh, and can change which is lowest."], "caution": "The crystal's structure or ground state is in some doubt; see the notes after the results.", "values": {"filled_shells": {"La 5d": {"electrons_per_atom": 2.1, "centre_eV": -2.41, "lower_mark_eV": null, "upper_mark_eV": -0.3}, "La 4f": {"electrons_per_atom": 0.2, "centre_eV": -1.8, "lower_mark_eV": -4.8, "upper_mark_eV": -0.2}, "Rh 4d": {"electrons_per_atom": 8.5, "centre_eV": -2.62, "lower_mark_eV": -4.5, "upper_mark_eV": -1.1}, "Sn 5s": {"electrons_per_atom": 1.3, "centre_eV": -7.92, "lower_mark_eV": -9.9, "upper_mark_eV": -3.3}, "Sn 5p": {"electrons_per_atom": 2.6, "centre_eV": -3.31, "lower_mark_eV": null, "upper_mark_eV": -0.6}, "Sb 5s": {"electrons_per_atom": 1.5, "centre_eV": -10.24, "lower_mark_eV": -11.0, "upper_mark_eV": -6.3}, "Sb 5p": {"electrons_per_atom": 3.3, "centre_eV": -3.81, "lower_mark_eV": -5.4, "upper_mark_eV": -0.9}}, "states_at_the_fermi_level_per_eV_per_atom": 0.52, "mean_states_per_eV_per_atom_in_ranges_from_the_fermi_level": {"−1.5 to 0 eV": 0.65, "−0.3 to 0 eV": 0.53, "0 to 0.3 eV": 0.58, "0 to 1.5 eV": 0.46}, "shares_at_the_fermi_level_percent": {"Rh 4d": 39, "La 5d": 26, "Sb 5p": 18, "Sn 5p": 6, "La 4f": 3, "Sb 5s": 1, "Sn 5s": 1, "the rest": 5}, "states_at_the_fermi_level_per_eV_per_atom_of_its_element": {"La 5d": 0.67, "La 4f": 0.091, "Rh 4d": 0.51, "Sn 5s": 0.037, "Sn 5p": 0.33, "Sb 5s": 0.022, "Sb 5p": 0.32}}, "structure": {"cell": {"a": 4.525, "c": 10.608}, "sites": [["La", "2g", 0, 0.5, 0.2482], ["Rh", "1a", 0, 0, 0], ["Rh", "1b", 0.5, 0.5, 0], ["Rh", "2g", 0, 0.5, 0.6261], ["Sn", "1c", 0.5, 0.5, 0.5], ["Sb", "1d", 0, 0, 0.5], ["Sb", "2g", 0, 0.5, 0.8694]], "relaxed_in": "r²SCAN", "starting_structure": "a calculated one from the Alexandria database"}, "ground_state": {"method": "r²SCAN", "program": "our DFT code", "energy_above_hull_meV_per_atom": 0, "magnetic_order": "ferromagnetic", "kind_of_order_is_decided_in_this_method": false}, "notes_on_the_results": {"notes": ["Part of La 5d lies far down, among the s bands, which pull its lower mark down to −7.4 eV, so that isn't given as a value.", "Part of Sn 5p lies far down, among the s bands, which pull its lower mark down to −7.1 eV, so that isn't given as a value.", "Within 1.5 eV of the Fermi level the density of states, per eV and atom and averaged over about 0.1 eV, is highest (0.81) at the lower end of that range. Within 1.5 eV of the Fermi level it is lowest (0.37) at +1.20 eV.", "The remaining notes are on the crystal's structure and ground state.", "The magnetic order is undecided, since the lowest states are too close to rank with confidence. DFT often gives a metal weak moments that the real one lacks, so this one's may not be real."]}, "run_times": {"this_property": ["Our DFT code, r²SCAN single point with density of states (10 atoms, 256 k-points, 1,575-point k-mesh for the density of states, spin-polarised): 95 s on 16 vCPUs (AMD EPYC)."]}}